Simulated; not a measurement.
{"formula": "AgAu2F8", "space_group": "P-1", "property": "altermagnetism and spin splitting", "method": {"name": "r²SCAN+rVV10", "program": "dft", "known_error": "Its classing of a given order agreed with a second analysis for all 137 antiferromagnets in our tests, so it is as sure as the calculated order and structure."}, "notes": ["These values belong to the calculated collinear order, which may well not be the real one, and another order would have others.", "The values leave out spin–orbit coupling.", "The remaining notes are on the crystal's structure and ground state.", "Without a U, the gap in r²SCAN+rVV10 of a compound with moments on an open d shell can be several times too narrow.", "r²SCAN+rVV10 can choose the wrong magnetic order, or give one to a crystal that really has none."], "caution": "The crystal's structure or ground state is in some doubt; see the notes after the results.", "values": {"is_altermagnet": false, "largest_spin_moment_within_a_sphere_μB": 0.53}, "structure": {"cell": {"a": 5.117, "b": 5.577, "c": 6.064, "alpha": 65.61, "beta": 85.08, "gamma": 85.2}, "sites": [["Ag", "1a", 0, 0, 0], ["Au", "2i", 0.2513, 0.3012, 0.3692], ["F", "2i", 0.2605, 0.6488, 0.1025], ["F", "2i", 0.2367, 0.4384, 0.6122], ["F", "2i", 0.2361, -0.044, 0.6292], ["F", "2i", 0.2849, 0.1486, 0.1293]], "relaxed_in": "r²SCAN+rVV10", "starting_structure": "a calculated one from the Alexandria database"}, "ground_state": {"method": "r²SCAN+rVV10", "program": "dft", "energy_above_hull_meV_per_atom": 15, "magnetic_order": "antiferromagnetic", "kind_of_order_is_decided_in_this_method": false}, "notes_on_the_results": {"notes": ["In the calculated order, spins are opposed in all of the Ag–Ag pairs at 5.12 Å and in all at 5.58 Å. The real crystal's pattern can be another.", "It isn't an altermagnet, since a translation takes one spin's atoms to the other's, which makes the two spins' bands the same at every k-point. None of the orders that were searched is one.", "The remaining notes are on the crystal's structure and ground state.", "The crystal's relaxation moved far from the starting structure.", "The crystal lies 15 meV per atom above another structure of this formula, a measured one (COD 1509209) in space group P2_1/c.", "The magnetic order is undecided, since the lowest states are too close to rank with confidence.", "The gap depends on the order: in r²SCAN+rVV10 and on the same k-points, another state, with a net moment of 1.0 μB per formula unit, has a gap that is 0.07 eV narrower."]}}